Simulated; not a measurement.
{"material": "amorphous SiO₂/largely crystalline HfO₂ with an oxide layer of 50% Dy and 50% Zr, at 10.9×10¹⁴ cations/cm²", "family": "thinner and thicker dipole layers between amorphous silica and largely crystalline hafnia", "design": {"dopant": "Dy", "codopant": "Zr", "share": 50, "cations": 12}, "added_cations_1e14_per_cm2": {"Dy": 5.44, "Zr": 5.44}, "method": "Learned potentials made this structure. NEP89 quenched the two films, and PET-MAD relaxed them, and then, with every mass set to 25 u, melted the middle of the stack at 5000 K, held it at 3200 K for 4.5 ps, cooled it to 1400 K in 9 ps and then to 100 K, and relaxed it. r²SCAN in our DFT code at 500 eV (PAW, Γ point, dipole correction) then relaxed it for up to 12 steps, towards 0.12 eV/Å. Atoms tagged 0 stayed where the potentials put them, and those tagged 2 moved as one body. The undoped stacks' and crystalline oxides' values were calculated beforehand in our DFT code, with the same PAW files. A threshold shift is the vacuum step of a blank, which is the same stack with a layer of HfO₂, less this stack's. The learned potential is poor for open 4f shells, so it melted Y in place of Dy, and only the DFT relaxation tells the two apart. There Dy is trivalent, with its 4f electrons held in the core, so their levels are left out of the gap. The blank's layer has as many cations as this one. What HSE06 adds to the blank is taken from a blank with eight. No cell was tested for whether bonds still join the silica to the hafnia.", "check_against_measurements": "At this dose the method failed its check. With La, Al and Y, mean shifts from the blank were 0.37 V off, where predicting no shift gives 0.29, though the three came out in the measured order. From the stack with no layer, which wasn't the check's zero, they were 0.20 V off. The measured values were interpolated or scaled from other doses, and the other elements and quantities are unchecked at this one. Measured with Dy alone, in other stacks: about −0.25 V from a 1 nm cap, of which an unknown share reached the interface (Van Elshocht et al., Journal of Vacuum Science and Technology B 27, 209, 2009). No measured shift was compared for Zr.", "limits": "There is no silicon channel, gate metal or fixed charge, and the layer was put at the interface by hand. The potentials have no explicit long-range electrostatics. PET-MAD's energies favour large dipoles more than r²SCAN's do, so it probably exaggerates differences between layers. The slab's free faces can set its gap. The melt's height is fixed by an assumed volume for each oxide, which the added thickness mostly repeats.", "note": "This is one small glass. Its step scatters from glass to glass by 0.6 to 1.2 V, depending on the layer, so only the mean of many is a prediction. A state's shares are as our DFT code divides it among the atoms, and another division would give other shares.", "caution": "Some of these results are doubtful; see the notes after them.", "zero_of_the_shifts": "The blank only adds HfO₂ to HfO₂, which should shift nothing, yet its vacuum step lies 0.41 ± 0.05 V from that of the stack with no layer, for an unknown cause. So the zero of these shifts is unsure by about that much, and those from the blank were mostly more negative than the measured ones. This layer's mean shift is negative from the blank and positive from the stack with no layer, so the calculation doesn't show which way it moves a threshold.", "threshold_shift_of_all_cells_V": {"mean": -0.297, "standard_error": 0.068, "cells": 128, "mean_from_the_stack_with_no_layer": 0.113}, "r2SCAN": {"vacuum_step_hafnia_less_silica_eV": -0.675, "slab_gap_eV": 4.082, "highest_filled_state_shares": {"O": 0.96, "Si": 0.0, "Hf": 0.04, "Zr": 0.0, "Dy": 0.0}, "lowest_empty_state_shares": {"O": 0.38, "Si": 0.02, "Hf": 0.02, "Zr": 0.5, "Dy": 0.08}, "threshold_shift_V": -0.07, "largest_force_left_eV_per_angstrom": 0.105, "dopants": {"Dy": {"effective_coordination_number": 5.69, "oxygen_bond_angstrom": 2.289, "share_of_its_oxygens_on_Si": 0.31, "share_of_its_oxygens_on_Hf": 0.53}, "Zr": {"effective_coordination_number": 4.89, "oxygen_bond_angstrom": 2.071, "share_of_its_oxygens_on_Si": 0.42, "share_of_its_oxygens_on_Hf": 0.31}}, "Si_O_Si_bridges": 40, "oxygens_on_one_Si": 16, "O_O_bonds": 0}, "structure_from_the_learned_potentials": {"cell_angstrom": [10.5, 10.5, 30.0], "elements": "O O O Si O Si O Si O O O Si Si O Si O Si O O Si O O O Si Si O O O Si Si O Si O Si O Si O Si O Si O O Si O Si O O O O Si O O O O O O O O O O Si O Si O Si O O O O O Si O Hf Hf O Hf O O O O O O Hf O Hf Hf O Hf O Hf O O O O O Hf Hf Hf O O Hf O Hf O O O O Hf Hf O O O Hf O O O Hf O O Hf O O O Hf O O O O O O Hf O Hf O O O Hf O O Hf O O Hf O O O O O Zr O O O O O O Zr Zr O O Dy O Zr O Zr O Dy Dy Dy O Dy O Zr O O O Dy O", "tags": "111010011010001111101001000000111001010101100100101101010011110010001110222112122122121111221112111212121121212122121122212221212111212212121221111111111111111111111111111111111", "positions_angstrom": [[2.583, 5.85, 9.824], [2.074, 1.257, 14.228], [4.728, 0.442, 9.748], [3.048, 6.274, 8.344], [6.003, 5.872, 9.755], [3.704, 4.766, 5.879], [3.866, 1.414, 7.389], [3.555, 10.399, 10.715], [1.299, 9.556, 12.267], [5.513, 8.206, 5.264], [6.811, 9.497, 12.391], [8.765, 9.824, 6.197], [5.03, 0.634, 8.206], [2.208, 0.648, 5.44], [4.064, 8.699, 15.626], [9.356, 0.28, 12.048], [5.665, 7.245, 8.945], [0.836, 5.862, 11.857], [8.399, 1.397, 9.747], [8.962, 6.721, 6.388], [4.723, 7.665, 16.665], [8.94, 5.704, 7.668], [10.147, 10.12, 5.352], [2.097, 5.102, 11.144], [7.987, 1.631, 8.183], [7.657, 6.452, 5.417], [0.04, 3.918, 8.825], [5.44, 9.821, 7.314], [5.764, 9.775, 5.707], [8.961, 4.293, 8.464], [5.291, 9.656, 15.046], [5.683, 8.525, 11.702], [0.97, 1.465, 9.144], [3.611, 1.467, 5.789], [2.461, 5.691, 5.276], [6.356, 0.131, 15.885], [8.666, 0.412, 7.386], [8.751, 1.64, 11.294], [1.766, 6.825, 7.522], [1.134, 10.341, 8.981], [6.324, 6.992, 7.461], [8.071, 4.312, 9.783], [6.329, 3.063, 12.799], [6.371, 1.542, 8.256], [6.106, 6.777, 5.856], [10.052, 2.614, 11.182], [8.414, 3.063, 7.534], [5.112, 5.533, 5.453], [2.489, 9.801, 9.648], [1.471, 6.856, 5.914], [6.084, 8.344, 10.076], [10.452, 9.674, 9.891], [4.819, 0.511, 5.112], [3.19, 4.823, 12.305], [8.879, 8.308, 6.793], [4.886, 2.419, 13.14], [3.632, 4.993, 7.499], [3.628, 3.132, 5.466], [7.767, 9.687, 15.818], [5.563, 7.19, 12.585], [10.402, 9.594, 11.493], [2.901, 1.13, 11.508], [1.202, 9.896, 5.859], [1.726, 8.403, 5.379], [6.995, 5.067, 10.741], [1.096, 9.805, 7.463], [4.09, 7.516, 8.542], [7.354, 10.024, 5.38], [7.975, 5.742, 11.857], [1.829, 3.514, 10.726], [0.576, 2.832, 9.923], [10.402, 6.494, 5.646], [4.096, 9.387, 24.454], [9.353, 9.382, 24.466], [5.243, 0.634, 24.888], [3.085, 9.374, 20.722], [6.921, 4.093, 21.192], [0.317, 2.382, 23.069], [9.447, 0.607, 21.06], [5.569, 5.886, 23.069], [5.239, 4.137, 24.883], [4.253, 0.616, 21.042], [4.092, 5.884, 24.453], [8.099, 2.382, 22.883], [5.723, 0.611, 19.488], [1.434, 0.634, 23.351], [9.662, 5.266, 18.46], [9.572, 6.495, 12.754], [9.719, 2.373, 19.244], [0.499, 7.718, 19.278], [0.32, 9.384, 23.071], [8.094, 5.886, 22.882], [1.69, 0.637, 21.21], [1.502, 5.915, 19.324], [6.975, 2.37, 19.237], [1.429, 7.633, 23.347], [5.679, 4.048, 19.398], [3.137, 2.368, 20.784], [7.039, 7.641, 21.284], [2.803, 0.639, 24.827], [0.361, 0.709, 19.635], [10.496, 7.628, 24.881], [3.026, 5.857, 20.676], [5.239, 7.634, 24.884], [1.655, 4.874, 16.334], [6.961, 0.622, 21.188], [8.057, 0.634, 24.844], [8.089, 5.908, 20.742], [4.094, 2.384, 24.456], [4.138, 7.566, 20.556], [2.842, 5.881, 22.864], [9.431, 4.252, 20.955], [1.43, 4.132, 23.349], [2.848, 9.395, 22.866], [6.891, 9.38, 19.23], [5.574, 9.387, 23.074], [8.307, 2.388, 20.773], [1.762, 2.327, 19.234], [2.799, 4.135, 24.822], [9.351, 2.38, 24.466], [0.314, 5.881, 23.066], [10.484, 7.631, 17.268], [8.054, 7.635, 24.839], [6.684, 4.135, 23.365], [10.496, 4.131, 24.884], [9.632, 9.626, 19.018], [2.846, 2.382, 22.865], [5.699, 3.948, 17.267], [2.8, 7.636, 24.816], [4.084, 5.459, 18.733], [8.242, 9.336, 20.704], [9.534, 8.346, 12.047], [9.348, 5.88, 24.465], [8.13, 7.493, 13.989], [8.053, 4.133, 24.839], [8.103, 9.392, 22.883], [0.352, 4.081, 19.576], [0.0, 0.631, 24.886], [9.409, 7.488, 20.442], [6.688, 0.635, 23.368], [1.668, 7.716, 21.164], [5.573, 2.384, 23.075], [6.684, 7.635, 23.366], [4.223, 9.709, 18.993], [6.92, 1.435, 15.128], [3.074, 8.061, 14.431], [6.053, 4.01, 11.5], [5.678, 0.523, 17.296], [1.165, 2.792, 15.732], [4.24, 5.351, 15.11], [4.391, 2.242, 19.11], [1.589, 3.652, 13.959], [0.037, 6.24, 14.481], [9.786, 3.509, 16.094], [1.658, 9.496, 19.179], [1.749, 9.817, 14.221], [9.876, 5.654, 16.466], [6.756, 5.831, 19.246], [10.315, 9.611, 14.633], [7.472, 3.347, 16.082], [4.229, 4.144, 20.895], [2.958, 2.628, 12.778], [6.823, 4.011, 14.027], [3.791, 4.574, 16.86], [7.571, 2.098, 12.284], [2.242, 5.801, 14.171], [9.799, 9.689, 16.804], [3.073, 0.795, 17.652], [7.968, 5.566, 15.956], [6.282, 6.154, 14.344], [1.69, 4.101, 21.2], [8.261, 9.392, 13.708], [2.906, 9.758, 16.124], [0.758, 0.918, 17.008], [3.06, 2.691, 16.543], [5.448, 7.674, 18.798], [4.229, 9.305, 11.69]]}, "structure_after_r2SCAN": {"cell_angstrom": [10.5, 10.5, 30.0], "elements": "O O O Si O Si O Si O O O Si Si O Si O Si O O Si O O O Si Si O O O Si Si O Si O Si O Si O Si O Si O O Si O Si O O O O Si O O O O O O O O O O Si O Si O Si O O O O O Si O Hf Hf O Hf O O O O O O Hf O Hf Hf O Hf O Hf O O O O O Hf Hf Hf O O Hf O Hf O O O O Hf Hf O O O Hf O O O Hf O O Hf O O O Hf O O O O O O Hf O Hf O O O Hf O O Hf O O Hf O O O O O Zr O O O O O O Zr Zr O O Dy O Zr O Zr O Dy Dy Dy O Dy O Zr O O O Dy O", "tags": "111010011010001111101001000000111001010101100100101101010011110010001110222112122122121111221112111212121121212122121122212221212111212212121221111111111111111111111111111111111", "positions_angstrom": [[2.57, 5.848, 9.809], [1.979, 1.222, 14.1], [4.728, 0.427, 9.743], [3.048, 6.274, 8.344], [5.936, 5.82, 9.713], [3.704, 4.766, 5.879], [3.866, 1.414, 7.389], [3.542, 10.371, 10.686], [1.279, 9.512, 12.146], [5.513, 8.206, 5.264], [6.784, 9.542, 12.242], [8.765, 9.824, 6.197], [5.03, 0.634, 8.206], [2.208, 0.648, 5.44], [4.124, 8.692, 15.259], [9.344, 0.256, 11.988], [5.655, 7.218, 8.934], [0.803, 5.831, 11.812], [8.411, 1.39, 9.732], [8.962, 6.721, 6.388], [5.01, 7.675, 16.156], [8.94, 5.704, 7.668], [10.147, 10.12, 5.352], [2.076, 5.087, 11.112], [7.987, 1.631, 8.183], [7.657, 6.452, 5.417], [0.04, 3.918, 8.825], [5.44, 9.821, 7.314], [5.764, 9.775, 5.707], [8.961, 4.293, 8.464], [5.202, 9.8, 14.658], [5.663, 8.506, 11.658], [0.971, 1.465, 9.121], [3.611, 1.467, 5.789], [2.461, 5.691, 5.276], [6.295, 0.194, 15.531], [8.666, 0.412, 7.386], [8.749, 1.642, 11.274], [1.766, 6.825, 7.522], [1.129, 10.343, 8.965], [6.324, 6.992, 7.461], [8.028, 4.27, 9.745], [6.3, 3.056, 12.768], [6.371, 1.542, 8.256], [6.106, 6.777, 5.856], [10.061, 2.602, 11.172], [8.414, 3.063, 7.534], [5.112, 5.533, 5.453], [2.481, 9.789, 9.611], [1.471, 6.856, 5.914], [6.1, 8.301, 10.052], [10.416, 9.67, 9.814], [4.819, 0.511, 5.112], [3.168, 4.813, 12.268], [8.879, 8.308, 6.793], [4.86, 2.395, 13.11], [3.632, 4.993, 7.499], [3.628, 3.132, 5.466], [7.644, 9.683, 15.586], [5.574, 7.21, 12.595], [10.368, 9.558, 11.409], [2.886, 1.102, 11.474], [1.202, 9.896, 5.859], [1.726, 8.403, 5.379], [6.93, 5.011, 10.687], [1.096, 9.805, 7.463], [4.09, 7.516, 8.542], [7.354, 10.024, 5.38], [7.927, 5.715, 11.756], [1.836, 3.495, 10.691], [0.575, 2.819, 9.907], [10.402, 6.494, 5.646], [4.197, 9.42, 24.042], [9.454, 9.415, 24.054], [5.344, 0.667, 24.476], [3.204, 9.401, 20.335], [7.042, 4.118, 20.77], [0.418, 2.415, 22.658], [9.54, 0.669, 20.66], [5.67, 5.919, 22.657], [5.34, 4.17, 24.472], [4.351, 0.656, 20.631], [4.193, 5.916, 24.042], [8.2, 2.415, 22.472], [5.822, 0.661, 19.097], [1.535, 0.667, 22.94], [9.578, 5.475, 18.439], [9.485, 6.46, 12.672], [9.815, 2.444, 18.86], [0.581, 7.768, 18.99], [0.421, 9.416, 22.659], [8.195, 5.918, 22.471], [1.793, 0.69, 20.798], [1.577, 5.948, 18.952], [7.084, 2.414, 18.778], [1.53, 7.666, 22.936], [5.768, 4.101, 19.062], [3.221, 2.411, 20.391], [7.119, 7.676, 20.811], [2.904, 0.672, 24.415], [0.457, 0.759, 19.235], [10.597, 7.661, 24.47], [3.128, 5.904, 20.288], [5.34, 7.667, 24.473], [1.567, 4.801, 16.266], [7.048, 0.667, 20.776], [8.158, 0.667, 24.433], [8.275, 5.913, 20.281], [4.194, 2.416, 24.044], [4.253, 7.601, 20.194], [2.943, 5.913, 22.453], [9.563, 4.219, 20.687], [1.531, 4.165, 22.937], [2.949, 9.428, 22.455], [7.05, 9.465, 18.767], [5.675, 9.42, 22.663], [8.405, 2.417, 20.371], [1.85, 2.381, 18.83], [2.9, 4.168, 24.411], [9.452, 2.412, 24.054], [0.415, 5.914, 22.654], [10.471, 7.643, 16.995], [8.155, 7.667, 24.428], [6.785, 4.167, 22.954], [10.597, 4.164, 24.472], [9.774, 9.589, 18.757], [2.947, 2.414, 22.454], [5.685, 3.998, 16.95], [2.901, 7.669, 24.405], [4.16, 5.532, 18.423], [8.336, 9.362, 20.332], [9.499, 8.295, 11.915], [9.449, 5.913, 24.053], [8.095, 7.47, 13.874], [8.154, 4.166, 24.428], [8.204, 9.424, 22.472], [0.43, 4.136, 19.265], [0.101, 0.664, 24.475], [9.553, 7.566, 20.236], [6.789, 0.668, 22.957], [1.791, 7.75, 20.769], [5.674, 2.417, 22.664], [6.784, 7.668, 22.954], [4.375, 9.693, 18.629], [6.973, 1.46, 14.817], [3.046, 8.024, 14.171], [5.997, 3.944, 11.43], [5.601, 0.632, 16.915], [1.086, 2.748, 15.598], [4.097, 5.324, 14.972], [4.475, 2.305, 18.739], [1.481, 3.629, 13.835], [-0.034, 6.203, 14.39], [9.734, 3.527, 16.028], [1.795, 9.538, 18.8], [1.692, 9.784, 14.101], [9.839, 5.668, 16.332], [6.845, 5.853, 18.858], [10.252, 9.564, 14.461], [7.469, 3.312, 15.935], [4.329, 4.179, 20.549], [2.932, 2.609, 12.73], [6.763, 4.067, 13.954], [3.72, 4.48, 16.672], [7.585, 2.135, 12.248], [2.154, 5.791, 14.05], [9.662, 9.645, 16.587], [3.154, 0.74, 17.352], [7.945, 5.577, 15.869], [6.186, 6.208, 14.435], [1.798, 4.128, 20.797], [8.226, 9.364, 13.538], [2.954, 9.651, 15.908], [0.702, 0.836, 16.784], [3.043, 2.613, 16.22], [5.612, 7.709, 18.482], [4.192, 9.243, 11.629]]}, "notes_on_the_results": {"known_limit": "Where our DFT code holds a lanthanide's 4f shell in the core, it uses pslibrary's PAW files with an added f projector. That projector was set by agreement with VASP, so a repeat in VASP isn't wholly independent. "}, "run_times": ["melt and quench of 2 cells with the learned potential PET-MAD, 64 runs (177 atoms): 2,281 to 5,021 s each on 4 vCPUs (AMD EPYC, Intel Xeon).", "r²SCAN relaxation in our DFT code, 128 runs (177 atoms): 111 to 1,542 s each on 16 vCPUs (AMD EPYC, Intel Xeon).", "HSE06 single point in our DFT code, 4 runs (177 atoms): 526 to 774 s each on 16 vCPUs (AMD EPYC)."]}